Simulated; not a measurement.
{"formula": "AgSe", "space_group": "Cmcm", "property": "relaxed structure and formation energy", "method": {"name": "r²SCAN+rVV10", "program": "dft"}, "notes": ["A learned potential took the relaxation's first steps, and DFT finished it. No distortion of lower symmetry was looked for, except any that an order of spins or orbitals brings, so the crystal may be unstable against one.", "The hull is built from a list of measured and predicted phases of these elements, in the same method. Most of those were relaxed by a learned potential and then loosely by DFT, which in a few left the potential's cell as it was.", "In our tests the cohesive energies of 22 transition metals missed by 0.4 eV per atom on average, and a compound carries its elements' errors in proportion.", "The states at the Fermi level are averaged over about 0.1 eV.", "A label such as Ag1 counts that element's sites, in the structure's order.", "The formation energy is relative to fcc Ag and trigonal Se."], "structure": {"cell": {"a": 4.218, "b": 7.751, "c": 17.933}, "sites": [["Ag", "4c", 0, 0.0517, 0.25], ["Ag", "8f", 0, 0.1534, 0.6092], ["Se", "4c", 0, 0.7276, 0.25], ["Se", "8f", 0, 0.4832, 0.5652]], "relaxed_in": "r²SCAN+rVV10", "before_relaxation": {"source": "a guess, made by putting other elements into another crystal's structure, and relaxing or resizing it with learned potentials", "space_group": "Cmcm", "cell": {"a": 4.293, "b": 7.75, "c": 18.096}, "sites": [["Ag", "4c", 0, 0.0565, 0.25], ["Ag", "8f", 0, 0.1586, 0.6094], ["Se", "4c", 0, 0.7292, 0.25], ["Se", "8f", 0, 0.4901, 0.5651]]}}, "values": {"formation_energy_eV_per_atom": -0.041, "energy_above_hull_meV_per_atom": 65, "cohesive_energy_eV_per_atom": 2.98, "band_gap_eV": 0.0, "states_at_fermi_level_per_eV_per_atom": 0.34, "unenhanced_sommerfeld_coefficient_mJ_per_K2_per_mol_of_atoms": 0.79, "density_g_per_cm3": 6.35, "volume_Å3_per_atom": 24.43, "magnetic_order": "none", "dimensions_of_bonding": 3, "is_polar": false, "nearest_neighbours_Å": {"Se–Se": 2.35, "Ag–Se": 2.51}, "neighbours": {"Ag1": "3 Se at 2.51 Å and 2 Ag at 2.98 Å [AgSe₃ trigonal plane]", "Ag2": "4 Se (2 at 2.61, 1 at 2.68 and 1 at 2.69 Å) and 1 Ag at 2.98 Å [AgSe₄, with angles of 87, 108, 113 and 117°]", "Se1": "5 Ag (3 at 2.51 and 2 at 2.69 Å)", "Se2": "1 Se at 2.35 Å and 3 Ag (2 at 2.61 and 1 at 2.68 Å)"}, "lowest_mixture_of_other_formulas": [{"formula": "AgSe2", "space_group": "Pa-3", "share_of_atoms": 0.5, "formation_energy_eV_per_atom": -0.088, "structure_is_by_analogy": true}, {"formula": "Ag2Se", "space_group": "P2_12_12_1", "share_of_atoms": 0.5, "formation_energy_eV_per_atom": -0.125, "structure_is_from": "the Materials Project"}], "energy_above_that_mixture_meV_per_atom": 65}, "notes_on_the_results": {"notes": ["Through its 3 Se, Ag1 shares corners with 12 Ag (Ag–Se–Ag 70 to 123°). Through its 4 Se, Ag2 shares corners with 10 Ag (Ag–Se–Ag 70 to 140°).", "Another structure of this formula, one built by analogy with a form of AgTe, in space group Pnma, lies 27 meV per atom below the crystal. That structure has a formation energy of −0.068 eV per atom and 21.4 Å³ per atom, and is listed with 32 atoms in its primitive cell. On its own mesh of k-points, that structure's gap is 0.3 eV in r²SCAN+rVV10 (a full calculation, which looks between those k-points, may find it up to 1 eV narrower, or closed).", "The relaxed crystal is itself among the listed phases, one built by analogy with a form of CuSe.", "No lower state came from starting with parallel spins."], "on_the_method": {"known_error": "On compounds with a large volume per atom in our tests, it missed measured formation enthalpies by 0.06 eV per atom and volumes by 1.7% on average. Its competing phases and elements may have used any of our builds. Put on one zero, their energies agreed within 0.13 meV per atom in nine of ten, but about one magnetic run in fifty ended in another state."}}, "run_times": {"relaxation_and_ground_state": ["The learned potential PET-MAD, first guess at the structure, which DFT may not use (12 atoms): 11 s on 4 vCPUs (AMD EPYC).", "r²SCAN+rVV10 single point, 2 runs (12 atoms): 16 s (120 k-points, light settings) and 19 s (36 k-points, spin-polarised) on 4 vCPUs (AMD EPYC).", "r²SCAN+rVV10 single point, 3 runs (12 atoms): from 8 s (120 k-points, spin-polarised, light settings) to 12 s (432 k-points) on 16 vCPUs (AMD EPYC), summing to 30 s.", "r²SCAN+rVV10 relaxation (12 atoms, 160 k-points, 6 steps): 17 s on 16 vCPUs (AMD EPYC).", "r²SCAN+rVV10 single point with band energies (12 atoms, 192 k-points, bands at 187 k-points): 19 s on 16 vCPUs (AMD EPYC).", "Together these used 21 vCPU-minutes."]}}